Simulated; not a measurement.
{"formula": "La3Y3Si4", "space_group": "Amm2", "property": "a calculation that gave no result", "of": {"calculation": "small strains"}, "method": {"name": "small strains, for the crystal as relaxed in r²SCAN", "program": "The DFT code for the ground state"}, "caution": "The crystal's structure or ground state is in some doubt; see the notes after the results.", "structure": {"cell": {"a": 4.258, "b": 10.642, "c": 11.318}, "sites": [["La", "2a", 0, 0, 0], ["La", "4e", 0.5, 0.2288, 0.0813], ["Y", "2a", 0, 0, 0.6517], ["Y", "4d", 0, 0.1756, 0.3401], ["Si", "2b", 0.5, 0, 0.2433], ["Si", "2b", 0.5, 0, 0.4581], ["Si", "4e", 0.5, 0.1136, 0.818]], "relaxed_in": "r²SCAN", "starting_structure": "a calculated one from the Alexandria database"}, "ground_state": {"method": "r²SCAN", "program": "dft", "energy_above_hull_meV_per_atom": 94, "magnetic_order": "ferromagnetic", "kind_of_order_is_decided_in_this_method": false}, "notes_on_the_results": {"notes": ["A strained cell's electrons did not reach self-consistency.", "The remaining notes are on the crystal's structure and ground state.", "The magnetic order is undecided, since the lowest states are too close to rank with confidence. DFT often gives a metal weak moments that the real one lacks, so this one's may not be real."]}, "run_times": {"this_calculation": ["r²SCAN relaxation in a fixed cell for the elastic constants, 3 runs (10 atoms, 1,296 k-points, spin-polarised): from 2.8 min (6 steps) to 17 min (7 steps) on 16 vCPUs, summing to 28 min.", "r²SCAN relaxation in a fixed cell for the elastic constants, with its SCF unconverged, 4 runs (10 atoms, 1,296 k-points, spin-polarised): 17 to 55 min each on 16 vCPUs (Intel Xeon), summing to 2.3 h.", "Together these used 44 vCPU-hours."]}}